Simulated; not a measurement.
{"formula": "Ba3YHf2O9", "space_group": "P-3m1", "property": "electric field gradients and quadrupole couplings", "method": {"name": "r²SCAN", "program": "dft", "known_error": "In our tests on 74 crystals, none a known magnet or with a U, 83 quadrupole couplings lay typically 10% from the measured ones, but small ones can be far off, and in four salts with nearly degenerate d orbitals Fe's Mössbauer splittings were mostly 1.6 to 3 times too large."}, "notes": ["The gradients are for atoms at rest. Vzz is the tensor's principal value of largest size. A coupling is the size of eQVzz/h, for the isotope's tabulated quadrupole moment Q (Stone, IAEA, INDC(NDS)-0833, 2021). A site's number counts its element's sites in the structure's order.", "Spin–orbit coupling is left out, which can move the gradients at and beside Hf. In our tests it moved some heavy elements' by next to nothing, and Bi's in Bi₂Se₃ by over half.", "The gradients are those of the magnetic state, whose order, uneven filling of the orbitals or slight distortion can give a site a gradient or an asymmetry that the structure's symmetry forbids. Where it makes a site's atoms differ, the largest is given. An NQR line leaves out the hyperfine field of that order, which would split it.", "The remaining notes are on the crystal's structure and ground state.", "r²SCAN can give a metal moments that are too large, or that the real one lacks, and can choose the wrong order."], "caution": "Some of these results are doubtful; see the notes after them.", "values": {"sites": {"Ba1": {"Vzz_1e21_V_per_m2": 0.35, "asymmetry": 0.0, "isotope": "137Ba", "quadrupole_coupling_size_MHz": 1.98, "highest_NQR_line_MHz": 0.992}, "Ba2": {"Vzz_1e21_V_per_m2": 0.04}, "Y": {"Vzz_1e21_V_per_m2": -1.32, "asymmetry": 0.0}, "Hf": {"Vzz_1e21_V_per_m2": 1.22, "asymmetry": 0.0, "isotope": "177Hf", "quadrupole_coupling_size_MHz": 99.3, "highest_NQR_line_MHz": 21.3}, "O1": {"Vzz_1e21_V_per_m2": -1.69, "asymmetry": 0.22, "Vzz_axis": "towards a neighbouring Hf", "isotope": "17O", "quadrupole_coupling_size_MHz": 1.04, "highest_NQR_line_MHz": 0.31}, "O2": {"Vzz_1e21_V_per_m2": -3.56, "asymmetry": 0.0, "Vzz_axis": "along its bonds to Hf and Y", "isotope": "17O", "quadrupole_coupling_size_MHz": 2.21, "highest_NQR_line_MHz": 0.662}}}, "structure": {"cell": {"a": 6.017, "c": 7.387}, "sites": [["Ba", "1a", 0, 0, 0], ["Ba", "2d", "1/3", "2/3", 0.3343], ["Y", "1b", 0, 0, 0.5], ["Hf", "2d", "1/3", "2/3", 0.8378], ["O", "3e", 0.5, 0, 0], ["O", "6i", 0.1728, 0.8272, 0.6768]], "relaxed_in": "r²SCAN", "starting_structure": "a calculated one from the Alexandria database"}, "ground_state": {"method": "r²SCAN", "program": "dft", "energy_above_hull_meV_per_atom": 57, "magnetic_order": "ferromagnetic", "kind_of_order_is_decided_in_this_method": false}, "notes_on_the_results": {"notes": ["By Löwdin's projections, O1's p orbital along the axis of Vzz holds 1.68 electrons, and the two across it 1.65 each on average; O2's p orbital along the axis of Vzz holds 1.69 electrons, and the two across it 1.63 each on average. These counts move charge from anions to cations, so they compare only between sites with like neighbours, and to about 0.03 electron. In our tests an imbalance of under 0.2 electron followed the gradient poorly.", "At Ba1, Ba2, Y and Hf, a coarser mesh of k-points may change the gradient by up to a quarter, or by 0.04 × 10²¹ V/m² where it is small.", "At Ba2 the asymmetry comes out as 0.00, and 137Ba's coupling and highest NQR line as 0.206 and 0.103 MHz. Only Vzz is given as a value, and it shows only that the gradient is near zero, since in a metal so small a one may be mostly the k-mesh's noise.", "The remaining notes are on the crystal's structure and ground state.", "The magnetic order is undecided, since the lowest states are too close to rank with confidence.", "The ground state's Fermi level lies about 0.2 eV below a gap of about 4.5 eV, with 1 hole between them for every 15 atoms. The crystal's carriers and moments are those of holes in its anions' p bands. A functional without exact exchange spreads such holes too far, and so can a hybrid on the same symmetric structure. A real crystal would probably trap them, on single anions or in bonds between two, and not be a magnetic metal."]}, "run_times": {"this_property": ["r²SCAN single point with electric field gradients, 2 runs (15 atoms, spin-polarised): 26 s (448 k-points) and 49 s (972 k-points) on 16 vCPUs (AMD EPYC).", "r²SCAN single point (15 atoms, 448 k-points, spin-polarised): 36 s on 16 vCPUs (AMD EPYC).", "Together these used 30 vCPU-minutes."]}}